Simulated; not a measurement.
{"formula": "Y2Pt4AlSi3", "space_group": "P-4m2", "property": "relaxed structure and formation energy", "method": {"name": "r²SCAN", "program": "our DFT code", "known_error": "On alloys and other crystals with few anions or none in our tests, it missed measured formation enthalpies by 0.05 eV per atom and volumes by 1.5% on average. Its competing phases and elements may have used one too. Put on one zero, their energies agreed within 0.13 meV per atom in nine of ten, but about one magnetic run in fifty ended in another state."}, "notes": ["A learned potential took the relaxation's first steps, and DFT finished it. No distortion of lower symmetry was looked for, except any that an order of spins or orbitals brings, so the crystal may be unstable against one.", "The values with spin–orbit coupling rest on a further run, with no atom moved. All the others leave it out. In our tests on six compounds, our DFT code and VASP differed by 0.01 eV per atom on average in the coupling's effect on the formation energy.", "The hull is built from a list of measured and predicted phases of these elements, in the same method. Most of those were relaxed by a learned potential and then loosely by DFT, which in a few left the potential's cell as it was.", "In our tests the cohesive energies of 22 transition metals missed by 0.4 eV per atom on average, and a compound carries its elements' errors in proportion.", "The states at the Fermi level are averaged over about 0.1 eV.", "A label such as Pt1 counts that element's sites, in the structure's order.", "Our list of phases has no other structure of this formula, so none was compared."], "structure": {"cell": {"a": 4.151, "c": 10.083}, "sites": [["Y", "2g", 0, 0.5, 0.2492], ["Pt", "1a", 0, 0, 0], ["Pt", "1b", 0.5, 0.5, 0], ["Pt", "2g", 0, 0.5, 0.6342], ["Al", "1c", 0.5, 0.5, 0.5], ["Si", "1d", 0, 0, 0.5], ["Si", "2g", 0, 0.5, 0.868]], "relaxed_in": "r²SCAN", "before_relaxation": {"source": "a calculated one from the Alexandria database", "space_group": "P-4m2", "cell": {"a": 4.184, "c": 10.084}, "sites": [["Y", "2g", 0, 0.5, 0.2503], ["Pt", "1a", 0, 0, 0], ["Pt", "1b", 0.5, 0.5, 0], ["Pt", "2g", 0, 0.5, 0.6339], ["Al", "1c", 0.5, 0.5, 0.5], ["Si", "1d", 0, 0, 0.5], ["Si", "2g", 0, 0.5, 0.8683]]}}, "values": {"formation_energy_eV_per_atom": -1.206, "energy_above_hull_meV_per_atom": 0, "cohesive_energy_eV_per_atom": 6.06, "band_gap_eV": 0.0, "states_at_fermi_level_per_eV_per_atom": 0.49, "unenhanced_sommerfeld_coefficient_mJ_per_K2_per_mol_of_atoms": 1.15, "density_g_per_cm3": 10.22, "volume_Å3_per_atom": 17.37, "magnetic_order": "none", "formation_energy_with_spin_orbit_eV_per_atom": -1.195, "band_gap_with_spin_orbit_eV": 0.0, "states_at_fermi_level_with_spin_orbit_per_eV_per_atom": 0.47, "dimensions_of_bonding": 3, "is_polar": false, "nearest_neighbours_Å": {"Pt–Si": 2.36, "Pt–Al": 2.48, "Y–Pt": 3.16}, "neighbours": {"Y": "8 Pt (4 at 3.16 and 4 at 3.26 Å), 6 Si (4 at 3.16 and 2 at 3.27 Å) and 2 Al at 3.27 Å [1 more Si at 3.84 Å]", "Pt1 and Pt2": "4 Si at 2.47 Å, 4 Pt at 2.93 Å and 4 Y at 3.26 Å", "Pt3": "3 Si (1 at 2.36 and 2 at 2.48 Å), 2 Al at 2.48 Å and 4 Y at 3.16 Å", "Al": "4 Pt at 2.48 Å, 4 Si at 2.93 Å and 4 Y at 3.27 Å [distorted cuboctahedron]", "Si1": "4 Pt at 2.48 Å, 4 Al at 2.93 Å and 4 Y at 3.27 Å [distorted cuboctahedron]", "Si2": "5 Pt (1 at 2.36 and 4 at 2.47 Å) and 4 Y at 3.16 Å"}, "shortest_distances_of_other_pairs_Å": {"Si–Si": 3.96}, "lowest_mixture_of_other_formulas": [{"formula": "YPt2Si2", "space_group": "P4/nmm", "share_of_atoms": 0.5, "formation_energy_eV_per_atom": -1.167, "structure_is_from": "the Materials Project"}, {"formula": "Y2Pt3Si2", "space_group": "Pbam", "share_of_atoms": 0.233, "formation_energy_eV_per_atom": -1.297, "structure_is_by_analogy": true}, {"formula": "Pt2Al3", "space_group": "P-3m1", "share_of_atoms": 0.167, "formation_energy_eV_per_atom": -1.083, "structure_is_from": "the Materials Project"}, {"formula": "YPtSi", "space_group": "Pmmn", "share_of_atoms": 0.1, "formation_energy_eV_per_atom": -1.292, "structure_is_by_analogy": true}], "energy_above_that_mixture_meV_per_atom": -10}, "notes_on_the_results": {"notes": ["The formation energy is relative to hcp Y (ferromagnetic in r²SCAN, unlike the real metal; the moments lower it by about 40 meV per atom), fcc Pt, fcc Al and diamond Si.", "The relaxed crystal is itself among the listed phases, one from Alexandria.", "No lower state came from starting with parallel or opposed spins."]}, "run_times": {"relaxation_and_ground_state": ["The learned potential PET-MAD, first guess at the structure, which DFT may not use (10 atoms): 10 s on 4 vCPUs (Intel Xeon).", "Our DFT code, r²SCAN single point, 11 runs: from 10 s (10 atoms, 196 k-points, spin-polarised, light settings) to 2.4 min (20 atoms, 128 k-points, spin-polarised, light settings) on 4 vCPUs, summing to 5.8 min.", "Our DFT code, r²SCAN single point (20 atoms, 108 k-points, spin-polarised, light settings): 24 s on 16 vCPUs (Intel Xeon).", "Our DFT code, r²SCAN relaxation (10 atoms, 256 k-points, 5 steps): 11 s on 16 vCPUs (AMD EPYC).", "Our DFT code, r²SCAN relaxation (10 atoms, 486 k-points, 5 steps): 33 s on 4 vCPUs (Intel Xeon 6975P-C).", "Our DFT code, r²SCAN single point with band energies (10 atoms, 256 k-points, bands at 126 k-points): 49 s on 4 vCPUs (Intel Xeon).", "Our DFT code, r²SCAN single point with density of states (10 atoms, 147 k-points, 1,176-point k-mesh for the density of states): 12 s on 4 vCPUs (Intel Xeon 6975P-C).", "Our DFT code, r²SCAN+SOC single point with density of states (10 atoms, 147 k-points, 1,176-point k-mesh for the density of states): 67 s on 4 vCPUs (AMD EPYC 9R45).", "Together these used 44 vCPU-minutes."]}}